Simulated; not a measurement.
{"formula": "AlAsO4", "space_group": "P3_121", "property": "lattice thermal conductivity", "of": {"temperature_K": 600}, "method": {"name": "the phonons' Boltzmann equation with three-phonon, four-phonon and isotope scattering, and wave-like tunnelling between branches, on forces from r²SCAN", "program": "The DFT code, phono3py 4.13 and FourPhonon 1.3, with our own scripts for the force constants", "known_error": "In our test of r²SCAN near 300 K on 7 crystals with such strongly damped phonons, it was typically a factor of 1.4 from the measured value, and mostly too low."}, "notes": ["The conductivity is a mean over directions, for the perfect lattice as it is at 0 K, whether or not that survives to this temperature.", "The force constants were fitted to the forces in 78 randomly displaced supercells, with Born charges found by perturbation theory with r²SCAN.", "The strongest bonds set the cubic forces' share, which says little of a loosely held atom.", "The carriers' medians are weighted by the heat that each mode carries, and that of the free path needn't be the product of the other two. These medians follow whichever modes still carry the heat, so more scattering can raise them.", "Branches are counted from the lowest at each wavevector.", "The phonons' mesh has 405 wavevectors, and a listed mode's share of the heat is that of all its equivalent wavevectors together. The modes nearest Γ also stand for the longer waves that the mesh misses, so their shares, and those of the lowest frequencies, depend on the mesh. The four-phonon rates are sampled at random, so the lifetime and share of a mode that is scattered mostly that way can be far off.", "Tunnelling between branches is in the conductivity, and is left out of the shares of the heat and of the medians.", "The grains' walls are taken to scatter every phonon. The values by axis within one grain have the bulk crystal's tunnelling.", "An element's sites are numbered in the order in which the structure lists them.", "Wavevectors q are in the reciprocal axes of the conventional cell.", "The remaining notes are on the crystal's structure and ground state.", "The gap in r²SCAN is typically 20 to 30% too narrow, by our tests."], "caution": "Some of these results are doubtful; see the notes after them.", "values": {"conductivity_W_per_m_K": 2.3, "conductivity_by_axis_W_per_m_K": {"a": 1.8, "b": 1.8, "c": 3.4}, "isotopically_pure_conductivity_W_per_m_K": 2.3, "conductivity_in_100_nm_grains_W_per_m_K": 2.0, "conductivity_by_axis_within_one_100_nm_grain_W_per_m_K": {"a": 1.6, "b": 1.6, "c": 2.9}, "frequency_below_which_heat_is_carried_in_100_nm_grains_cm-1": {"50%": 61, "90%": 269}, "percent_of_heat_by_the_lowest_three_branches_in_100_nm_grains": 56, "lattice_thermal_diffusivity_mm2_per_s": 0.88, "isochoric_heat_capacity_MJ_per_m3_K": 2.63, "heat_carriers": {"median_free_path_nm": 11, "median_speed_km_per_s": 2.9, "median_lifetime_ps": 4.4, "percent_of_heat_capacity_that_carries_half_the_heat": 0.73}, "frequency_below_which_heat_is_carried_cm-1": {"50%": 54, "90%": 231}, "percent_of_heat_by_frequency_cm-1": {"0 to 50": 45, "50 to 100": 32, "100 to 150": 7, "150 to 200": 4, "200 to 250": 3, "250 to 300": 3, "300 to 350": 2, "over 350": 4}, "percent_of_heat_by_branch": {"1": 14, "2": 26, "3": 22, "4": 7, "5": 7, "6": 2, "7 to 54": 22}, "modes_that_carry_the_most_heat": [{"branch": 2, "at": "q = (1/9, 0, 0)", "equivalent_wavevectors": 6, "frequency_cm-1": 27, "speed_km_per_s": 3.5, "lifetime_ps": 17, "percent_of_heat": 6.7}, {"branch": 3, "at": "q = (1/9, 0, 0)", "equivalent_wavevectors": 6, "frequency_cm-1": 35, "speed_km_per_s": 4.1, "lifetime_ps": 8.3, "percent_of_heat": 4.2}, {"branch": 3, "at": "q = (0, 0, 1/5)", "equivalent_wavevectors": 2, "frequency_cm-1": 31, "speed_km_per_s": 5.0, "lifetime_ps": 22, "percent_of_heat": 4.0}, {"branch": 3, "at": "q = (1/9, 0, 1/5)", "equivalent_wavevectors": 6, "frequency_cm-1": 51, "speed_km_per_s": 4.8, "lifetime_ps": 6.7, "percent_of_heat": 3.8}, {"branch": 2, "at": "q = (0, 1/9, 1/5)", "equivalent_wavevectors": 6, "frequency_cm-1": 31, "speed_km_per_s": 2.9, "lifetime_ps": 14, "percent_of_heat": 3.1}, {"branch": 2, "at": "q = (0, 0, 1/5)", "equivalent_wavevectors": 2, "frequency_cm-1": 20, "speed_km_per_s": 3.7, "lifetime_ps": 32, "percent_of_heat": 3.1}, {"branch": 3, "at": "q = (0, 1/9, 1/5)", "equivalent_wavevectors": 6, "frequency_cm-1": 49, "speed_km_per_s": 4.9, "lifetime_ps": 5.0, "percent_of_heat": 3.0}, {"branch": 1, "at": "q = (1/9, 0, 0)", "equivalent_wavevectors": 6, "frequency_cm-1": 21, "speed_km_per_s": 2.4, "lifetime_ps": 13, "percent_of_heat": 2.3}], "heat_capacity_weighted_anharmonic_linewidth_percent_of_frequency": 4.8, "that_linewidth_without_four_phonon_scattering_percent": 2.6, "cubic_forces_at_classical_thermal_displacements_percent_of_harmonic": 21, "four_phonon_percent_of_heat_carrying_phonons_scattering": 41, "tunnelling_percent_of_conductivity": 31}, "structure": {"cell": {"a": 5.039, "c": 11.272}, "sites": [["Al", "3a", 0.458, 0, "1/3"], ["As", "3b", 0.456, 0, "5/6"], ["O", "6c", 0.1094, 0.7024, 0.2807], ["O", "6c", 0.1185, 0.7143, 0.7864]], "relaxed_in": "r²SCAN", "starting_structure": "a measured one from the Crystallography Open Database"}, "ground_state": {"method": "r²SCAN", "program": "dft", "energy_above_hull_meV_per_atom": 0, "magnetic_order": "none"}, "notes_on_the_results": {"notes": ["The conductivity would be 62% higher without four-phonon scattering, and unchanged in the relaxation-time approximation.", "Our own correction for the longest sound waves, which phono3py's mesh samples poorly, gives 10% of the conductivity.", "Tunnelling isn't calculated again for the mean values without four-phonon scattering, with one isotope of each element and in grains, but is held at 0.73 W/(m K).", "By the fitted force constants, the lowest optical mode at Γ is 48 cm⁻¹, moving the atoms mostly perpendicular to c, with 48% of its kinetic energy on O (25% on O2 and 23% on O1), 38% on As and 14% on Al; and the lowest mode of the waves that double the cell, at A, is 37 cm⁻¹, moving the atoms mostly perpendicular to c, with 43% of its kinetic energy on As, 41% on O (21% on O2 and 20% on O1) and 16% on Al. Under 40 cm⁻¹ the fit can be off by tens of cm⁻¹, and can hide a weak instability.", "At 600 K its phonons are strongly damped. Heat then also shifts their frequencies, which is left out, and can change the value by a third or more.", "A separate calculation of its harmonic spectrum, by frozen waves, found no imaginary mode at its own wavevectors."]}, "run_times": {"this_property": ["Drawing of randomly displaced supercells: 2 s on 4 vCPUs (AMD EPYC).", "r²SCAN single point, 42 runs: from 10 s (54 atoms, 6 k-points) to 22 s (90 atoms, 2 k-points) on 4 vCPUs (AMD EPYC), summing to 12 min.", "r²SCAN single point, 40 runs: from 7 s (72 atoms, 6 k-points) to 21 s (90 atoms, 2×2×2 k-mesh) on 16 vCPUs (AMD EPYC), summing to 7.9 min.", "r²SCAN DFPT permittivity and Born charges with their ground state (18 atoms, 50 k-points, further k-points of its own for the field's response): 10 s on 16 vCPUs (AMD EPYC).", "phono3py and FourPhonon, phonon Boltzmann transport with three-phonon scattering and randomly sampled four-phonon processes, after a fit of force constants to given forces (18 atoms, 405 three-phonon q-points): 3.4 min on 16 vCPUs (Intel Xeon).", "Together these used 3.9 vCPU-hours."]}}